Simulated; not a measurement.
{"material": "amorphous Ba₀.₈Zr₀.₂O₁.₂ on InGaAs₂", "family": "amorphous insulators on silicon, germanium and other cubic channels", "design": {"channel": "InGaAs2", "host": "Ba", "guest": "Zr", "share": 0.2, "nitrogen": 0}, "what": "one periodic stack of amorphous Ba₀.₈Zr₀.₂O₁.₂ and InGaAs₂(001), with two interfaces", "formula": "Ba44Ga24In24Zr11As40O78", "method": "A stack is periodic, with two abrupt interfaces on InGaAs₂(001), and has no native oxide, interlayer, hydrogen or fixed charge. Both of the channel's faces end in Ga and In. The insulator has just enough extra anions to take the electrons of the faces' cut bonds. The channel is an unstrained, ordered cell of eight atoms, and not a random alloy. The insulator was melted and quenched between the faces by the learned potential PET-MAD, with every mass set to 25 u, under restraints that keep the channel whole, its back bonds free of anions, the anions apart and the film unpolarised. Then r²SCAN relaxed it for up to about eight steps at one k-point, with the channel's inner planes held, and lined up the two sides by the potentials at their atoms. The insulator's edges are medians over 6 cells of the glass alone, which PET-MAD quenched and r²SCAN relaxed. They are from PBE0 with 1/ε∞ of exact exchange, in one snapshot of PET-MAD's zero-point and 300 K vibrations. The channel's edges are HSE06's at r²SCAN's lattice, with the valence edge raised as spin–orbit coupling raises r²SCAN's. The code is our DFT code, but for the channel's lattice and spin–orbit shift and the glass's ε∞, which are VASP's.", "check_against_measurements": {"summary": "This method failed its check, against internal photoemission from one group on 12 channels and photoemission from seven groups on silicon. Between channels, a change in the insulator's conduction edge over the channel's valence edge was 0.68 eV off (root mean square), where 0.5 was allowed and predicting no change gives 0.70. A change of insulator was 0.69 eV off for electrons, against 0.64, and 0.87 for holes, against 0.92. Without silica, both were about twice as far off as predicting no change. Against internal photoemission, the conduction edges of insulators other than silica lay 0.5 eV too low on silicon, on average, and 0.5 eV too high on germanium. Barriers for holes were 0.7 eV too high on average, and Al₂O₃'s and HfO₂'s on silicon 0.9 to 2.3 eV too high. Nine of the alloy channels weren't compared, SiGe among them. The channel's gap, which the barrier for electrons subtracts, is unchecked, as are the density, the permittivity and the bonds.", "properties": {}}, "caveats": ["The potential feels no long-range field, and it sets where the ions near the interface end up, and so the interface's dipole. Melting eight pairs again in r²SCAN moved their mean barriers by up to 0.7 eV, and the standard errors leave that out.", "A stack has a gap if r²SCAN gives it over 0.3 eV at its one k-point. The others are averaged in, and the mean is unsound if they are the majority.", "By our own rule, a cell is partly crystallised if its cations' strongest Bragg peak is over half a perfect crystal's. Glassy ones have 0.15 to 0.4 of it, and some lie between.", "The hybrid's gaps of these glasses can miss those of real films by about 2 eV either way. Silica's is 9.9 eV against a measured 8.9 (Afanas'ev and Stesmans, 2000)."], "this_stack": {"electron_barrier_ev": 1.761, "hole_barrier_ev": 1.923, "r2scan_gap_at_one_k_point_ev": 1.611}, "mean_of_all_stacks": {"electron_barrier_ev": 1.946, "hole_barrier_ev": 1.739, "percent_with_a_gap": 100.0}, "partly_crystallised": false, "strongest_bragg_peak_of_the_cations": 0.407, "mean_atom_of_the_channel_faces": {"bonds_to_insulator_anions": 2.062, "bonds_to_insulator_cations": 0.0, "bonds_along_the_face": 0.0, "share_with_under_four_bonds": 0.0}, "largest_force_left_ev_angstrom": 0.198, "quench_ps": 13.8, "structure_from_learned_potential": {"lattice_angstrom": [[11.782, 0.0, 0.0], [0.0, 11.782, 0.0], [0.0, 0.0, 38.052]], "sites_fractional": [["Ga", 0.0073, 0.0357, 0.385], ["In", 0.2325, 0.2284, 0.3889], ["Ga", 0.9847, 0.4886, 0.3853], ["In", 0.2622, 0.7822, 0.3917], ["Ga", 0.495, 0.9908, 0.3856], ["In", 0.7802, 0.2838, 0.3878], ["Ga", 0.5145, 0.5393, 0.3906], ["In", 0.73, 0.7469, 0.3843], ["As", 0.1179, 0.3733, 0.3492], ["As", 0.3904, 0.1325, 0.3502], ["As", 0.1091, 0.8809, 0.3506], ["As", 0.3798, 0.6385, 0.3511], ["As", 0.6134, 0.3845, 0.353], ["As", 0.8848, 0.1419, 0.3457], ["As", 0.6123, 0.8792, 0.3449], ["As", 0.8821, 0.6311, 0.3487], ["Ga", 0.0057, 0.2555, 0.3078], ["In", 0.2523, 0.0024, 0.311], ["Ga", 0.0014, 0.7526, 0.3099], ["In", 0.2531, 0.5034, 0.3111], ["Ga", 0.5051, 0.2565, 0.3108], ["In", 0.7539, 0.005, 0.309], ["Ga", 0.4964, 0.75, 0.3088], ["In", 0.748, 0.5007, 0.3103], ["As", 0.1151, 0.125, 0.2709], ["As", 0.385, 0.375, 0.2709], ["As", 0.1151, 0.625, 0.2709], ["As", 0.385, 0.875, 0.2709], ["As", 0.6151, 0.125, 0.2709], ["As", 0.885, 0.375, 0.2709], ["As", 0.6151, 0.625, 0.2709], ["As", 0.885, 0.875, 0.2709], ["Ga", 0.0, 0.0, 0.2322], ["In", 0.25, 0.25, 0.2322], ["Ga", 0.0, 0.5, 0.2322], ["In", 0.25, 0.75, 0.2322], ["Ga", 0.5, 0.0, 0.2322], ["In", 0.75, 0.25, 0.2322], ["Ga", 0.5, 0.5, 0.2322], ["In", 0.75, 0.75, 0.2322], ["As", 0.1151, 0.375, 0.1935], ["As", 0.385, 0.125, 0.1935], ["As", 0.1151, 0.875, 0.1935], ["As", 0.385, 0.625, 0.1935], ["As", 0.6151, 0.375, 0.1935], ["As", 0.885, 0.125, 0.1935], ["As", 0.6151, 0.875, 0.1935], ["As", 0.885, 0.625, 0.1935], ["Ga", 0.0, 0.25, 0.1548], ["In", 0.25, 0.0, 0.1548], ["Ga", 0.0, 0.75, 0.1548], ["In", 0.25, 0.5, 0.1548], ["Ga", 0.5, 0.25, 0.1548], ["In", 0.75, 0.0, 0.1548], ["Ga", 0.5, 0.75, 0.1548], ["In", 0.75, 0.5, 0.1548], ["As", 0.1151, 0.125, 0.1161], ["As", 0.385, 0.375, 0.1161], ["As", 0.1151, 0.625, 0.1161], ["As", 0.385, 0.875, 0.1161], ["As", 0.6151, 0.125, 0.1161], ["As", 0.885, 0.375, 0.1161], ["As", 0.6151, 0.625, 0.1161], ["As", 0.885, 0.875, 0.1161], ["Ga", 0.0021, 0.9976, 0.0791], ["In", 0.2427, 0.253, 0.076], ["Ga", 0.9994, 0.5, 0.0754], ["In", 0.2491, 0.7523, 0.0775], ["Ga", 0.4967, 0.0002, 0.0761], ["In", 0.747, 0.2528, 0.0765], ["Ga", 0.5072, 0.495, 0.0798], ["In", 0.7546, 0.7454, 0.0748], ["As", 0.1042, 0.3697, 0.0333], ["As", 0.3675, 0.1173, 0.037], ["As", 0.114, 0.879, 0.0386], ["As", 0.3887, 0.6163, 0.0434], ["As", 0.6183, 0.3842, 0.0378], ["As", 0.888, 0.1211, 0.041], ["As", 0.6163, 0.8777, 0.0353], ["As", 0.89, 0.6196, 0.0339], ["Ga", 0.9864, 0.2279, 0.9945], ["In", 0.207, 0.0239, 0.9949], ["Ga", 0.9993, 0.7626, 0.9979], ["In", 0.2707, 0.4808, 0.0043], ["Ga", 0.48, 0.261, 0.0067], ["In", 0.782, 0.9826, 0.0003], ["Ga", 0.5158, 0.7216, 0.0048], ["In", 0.75, 0.5017, 0.9913], ["Ba", 0.5027, 0.2841, 0.4396], ["Ba", 0.615, 0.3224, 0.8639], ["O", 0.3048, 0.967, 0.6736], ["O", 0.5997, 0.2754, 0.5911], ["O", 0.8711, 0.7685, 0.8824], ["O", 0.461, 0.8566, 0.5898], ["O", 0.6318, 0.7149, 0.7013], ["O", 0.5748, 0.8702, 0.8996], ["O", 0.2059, 0.7778, 0.4432], ["O", 0.0301, 0.6875, 0.8154], ["O", 0.574, 0.0229, 0.4265], ["O", 0.9427, 0.0365, 0.8633], ["O", 0.2529, 0.9261, 0.9503], ["Zr", 0.5997, 0.5598, 0.6844], ["Zr", 0.6994, 0.0824, 0.6923], ["O", 0.1532, 0.2434, 0.6954], ["O", 0.6513, 0.8298, 0.8178], ["Zr", 0.6937, 0.2028, 0.9449], ["Ba", 0.3464, 0.1335, 0.7088], ["Ba", 0.9268, 0.2395, 0.8485], ["Ba", 0.4846, 0.9825, 0.9481], ["O", 0.6542, 0.9959, 0.6505], ["Ba", 0.5356, 0.7947, 0.4484], ["O", 0.4959, 0.5336, 0.8787], ["Ba", 0.4595, 0.8562, 0.8467], ["O", 0.2666, 0.5627, 0.9547], ["O", 0.0815, 0.3973, 0.4916], ["Zr", 0.9849, 0.7883, 0.6016], ["O", 0.7917, 0.2405, 0.8986], ["O", 0.562, 0.5776, 0.5825], ["Ba", 0.1122, 0.6251, 0.6735], ["O", 0.7671, 0.0331, 0.4895], ["Ba", 0.893, 0.497, 0.4776], ["Zr", 0.3439, 0.5884, 0.8646], ["Ba", 0.5476, 0.542, 0.5168], ["Ba", 0.2684, 0.3036, 0.5184], ["Ba", 0.9851, 0.7738, 0.4306], ["O", 0.9449, 0.6109, 0.7142], ["O", 0.4891, 0.0627, 0.5455], ["Ba", 0.3307, 0.4483, 0.7019], ["O", 0.7328, 0.4424, 0.5228], ["O", 0.8237, 0.7969, 0.5846], ["O", 0.5782, 0.168, 0.9827], ["Ba", 0.3352, 0.6787, 0.6026], ["O", 0.9551, 0.7015, 0.4901], ["O", 0.3572, 0.2436, 0.6531], ["O", 0.7723, 0.9876, 0.7286], ["Ba", 0.414, 0.8046, 0.7001], ["O", 0.1633, 0.7973, 0.6337], ["O", 0.264, 0.5577, 0.5539], ["Ba", 0.2028, 0.3534, 0.9254], ["O", 0.4543, 0.5765, 0.6582], ["O", 0.9588, 0.9015, 0.6419], ["Zr", 0.1774, 0.2653, 0.6403], ["O", 0.7404, 0.199, 0.4332], ["Ba", 0.8185, 0.8378, 0.519], ["O", 0.8282, 0.184, 0.6791], ["Ba", 0.9047, 0.403, 0.6816], ["O", 0.2747, 0.6462, 0.7223], ["O", 0.0126, 0.3762, 0.9037], ["Ba", 0.9024, 0.8552, 0.8253], ["O", 0.1198, 0.0858, 0.6321], ["Ba", 0.4947, 0.5077, 0.9463], ["Ba", 0.5496, 0.6576, 0.7716], ["Ba", 0.491, 0.0986, 0.6146], ["O", 0.5778, 0.1588, 0.9088], ["O", 0.6738, 0.1771, 0.8188], ["O", 0.6252, 0.6354, 0.982], ["Ba", 0.6419, 0.7619, 0.6141], ["Zr", 0.8534, 0.4006, 0.9201], ["O", 0.0611, 0.8519, 0.5594], ["Ba", 0.7468, 0.7629, 0.9371], ["O", 0.6765, 0.3815, 0.9447], ["O", 0.9179, 0.0065, 0.4236], ["O", 0.4761, 0.3369, 0.5021], ["O", 0.2826, 0.2662, 0.4392], ["Ba", 0.7338, 0.4497, 0.5903], ["O", 0.544, 0.4743, 0.7256], ["Ba", 0.0247, 0.6099, 0.8797], ["Zr", 0.2608, 0.7437, 0.9468], ["Ba", 0.986, 0.1457, 0.7263], ["O", 0.056, 0.5729, 0.4178], ["O", 0.2847, 0.7216, 0.8948], ["O", 0.5729, 0.1467, 0.7201], ["Ba", 0.1622, 0.7198, 0.5138], ["O", 0.3788, 0.3513, 0.9807], ["Zr", 0.7502, 0.0257, 0.4399], ["Ba", 0.086, 0.4548, 0.5784], ["O", 0.2073, 0.4428, 0.6434], ["Ba", 0.2258, 0.4877, 0.4446], ["O", 0.4413, 0.4881, 0.4289], ["O", 0.1251, 0.1029, 0.4087], ["Ba", 0.2672, 0.0036, 0.4593], ["O", 0.8922, 0.8594, 0.9784], ["O", 0.07, 0.9278, 0.7089], ["O", 0.7023, 0.5313, 0.7956], ["Ba", 0.0004, 0.9717, 0.9245], ["O", 0.3705, 0.6623, 0.8187], ["O", 0.3866, 0.9001, 0.4064], ["Ba", 0.6962, 0.63, 0.8543], ["O", 0.8931, 0.3936, 0.4113], ["O", 0.6215, 0.6353, 0.4092], ["O", 0.7271, 0.4967, 0.6579], ["Ba", 0.6354, 0.2216, 0.5262], ["Ba", 0.9048, 0.1117, 0.6209], ["O", 0.2333, 0.265, 0.5867], ["O", 0.9991, 0.6235, 0.6116], ["Ba", 0.1959, 0.0306, 0.5626], ["Ba", 0.421, 0.3988, 0.6047], ["O", 0.1547, 0.1143, 0.505], ["Zr", 0.1392, 0.9417, 0.6614], ["O", 0.841, 0.5522, 0.9455], ["O", 0.5866, 0.8054, 0.514], ["O", 0.3214, 0.8828, 0.5171], ["Ba", 0.6079, 0.9981, 0.7752], ["O", 0.747, 0.8423, 0.4313], ["O", 0.7596, 0.035, 0.9479], ["O", 0.0929, 0.1393, 0.97], ["O", 0.0932, 0.7417, 0.9589], ["O", 0.0069, 0.3045, 0.6263], ["Ba", 0.9162, 0.5377, 0.7749], ["Ba", 0.7141, 0.0215, 0.8739], ["Ba", 0.8623, 0.8086, 0.6986], ["Zr", 0.4714, 0.8992, 0.5397], ["O", 0.8136, 0.4592, 0.8718], ["O", 0.4225, 0.8744, 0.7631], ["O", 0.4187, 0.7583, 0.9681], ["O", 0.8901, 0.3289, 0.7512], ["Ba", 0.6805, 0.3262, 0.7634], ["Ba", 0.2169, 0.7512, 0.775], ["O", 0.2341, 0.4693, 0.8695], ["Ba", 0.013, 0.2023, 0.4652], ["O", 0.8711, 0.286, 0.9677]]}, "structure_after_r2scan": {"lattice_angstrom": [[11.782, 0.0, 0.0], [0.0, 11.782, 0.0], [0.0, 0.0, 38.052]], "sites_fractional": [["Ga", 0.0067, 0.0291, 0.3842], ["In", 0.2291, 0.2219, 0.3895], ["Ga", 0.9822, 0.4839, 0.3854], ["In", 0.2623, 0.776, 0.3916], ["Ga", 0.4931, 0.9842, 0.3858], ["In", 0.7784, 0.2764, 0.3876], ["Ga", 0.5144, 0.5312, 0.3909], ["In", 0.7292, 0.7403, 0.3845], ["As", 0.1169, 0.3692, 0.3495], ["As", 0.3893, 0.1292, 0.3505], ["As", 0.1092, 0.8757, 0.3503], ["As", 0.3812, 0.6344, 0.351], ["As", 0.612, 0.3789, 0.3527], ["As", 0.8858, 0.1386, 0.3453], ["As", 0.6125, 0.8751, 0.3451], ["As", 0.8824, 0.6281, 0.3484], ["Ga", 0.0048, 0.2543, 0.3078], ["In", 0.2509, 0.0001, 0.3113], ["Ga", 0.0003, 0.7508, 0.3097], ["In", 0.2516, 0.5012, 0.3115], ["Ga", 0.503, 0.2536, 0.3107], ["In", 0.7525, 0.003, 0.3093], ["Ga", 0.496, 0.7485, 0.3089], ["In", 0.7464, 0.4986, 0.3107], ["As", 0.1151, 0.125, 0.2709], ["As", 0.385, 0.375, 0.2709], ["As", 0.1151, 0.625, 0.2709], ["As", 0.385, 0.875, 0.2709], ["As", 0.6151, 0.125, 0.2709], ["As", 0.885, 0.375, 0.2709], ["As", 0.6151, 0.625, 0.2709], ["As", 0.885, 0.875, 0.2709], ["Ga", 0.0, 0.0, 0.2322], ["In", 0.25, 0.25, 0.2322], ["Ga", 0.0, 0.5, 0.2322], ["In", 0.25, 0.75, 0.2322], ["Ga", 0.5, 0.0, 0.2322], ["In", 0.75, 0.25, 0.2322], ["Ga", 0.5, 0.5, 0.2322], ["In", 0.75, 0.75, 0.2322], ["As", 0.1151, 0.375, 0.1935], ["As", 0.385, 0.125, 0.1935], ["As", 0.1151, 0.875, 0.1935], ["As", 0.385, 0.625, 0.1935], ["As", 0.6151, 0.375, 0.1935], ["As", 0.885, 0.125, 0.1935], ["As", 0.6151, 0.875, 0.1935], ["As", 0.885, 0.625, 0.1935], ["Ga", 0.0, 0.25, 0.1548], ["In", 0.25, 0.0, 0.1548], ["Ga", 0.0, 0.75, 0.1548], ["In", 0.25, 0.5, 0.1548], ["Ga", 0.5, 0.25, 0.1548], ["In", 0.75, 0.0, 0.1548], ["Ga", 0.5, 0.75, 0.1548], ["In", 0.75, 0.5, 0.1548], ["As", 0.1151, 0.125, 0.1161], ["As", 0.385, 0.375, 0.1161], ["As", 0.1151, 0.625, 0.1161], ["As", 0.385, 0.875, 0.1161], ["As", 0.6151, 0.125, 0.1161], ["As", 0.885, 0.375, 0.1161], ["As", 0.6151, 0.625, 0.1161], ["As", 0.885, 0.875, 0.1161], ["Ga", 0.0019, 0.9978, 0.0787], ["In", 0.2443, 0.2512, 0.0761], ["Ga", 0.9995, 0.4998, 0.0753], ["In", 0.2484, 0.753, 0.0775], ["Ga", 0.4966, 0.0001, 0.0759], ["In", 0.7467, 0.253, 0.0764], ["Ga", 0.5079, 0.4947, 0.0798], ["In", 0.7553, 0.7439, 0.0745], ["As", 0.1061, 0.3693, 0.0343], ["As", 0.3675, 0.1147, 0.0372], ["As", 0.1123, 0.8775, 0.0385], ["As", 0.3893, 0.6177, 0.0443], ["As", 0.6205, 0.3861, 0.0381], ["As", 0.8885, 0.1214, 0.041], ["As", 0.6164, 0.8763, 0.0358], ["As", 0.8894, 0.617, 0.0333], ["Ga", 0.9907, 0.2288, 0.9954], ["In", 0.2061, 0.0206, 0.9944], ["Ga", 0.9984, 0.761, 0.9971], ["In", 0.275, 0.4789, 0.0056], ["Ga", 0.4838, 0.2598, 0.008], ["In", 0.7831, 0.9801, 0.001], ["Ga", 0.5164, 0.7194, 0.005], ["In", 0.7517, 0.5009, 0.9887], ["Ba", 0.5015, 0.2707, 0.4381], ["Ba", 0.6068, 0.3239, 0.8674], ["O", 0.3056, 0.959, 0.6751], ["O", 0.6104, 0.2489, 0.5903], ["O", 0.8801, 0.7858, 0.8868], ["O", 0.4635, 0.8246, 0.5907], ["O", 0.6332, 0.7097, 0.7034], ["O", 0.5749, 0.8808, 0.9013], ["O", 0.2091, 0.7672, 0.4433], ["O", 0.0334, 0.6824, 0.8196], ["O", 0.5726, 0.014, 0.4268], ["O", 0.9418, 0.0371, 0.8596], ["O", 0.255, 0.9231, 0.9507], ["Zr", 0.6051, 0.5574, 0.6839], ["Zr", 0.7083, 0.0937, 0.6982], ["O", 0.1645, 0.2567, 0.6953], ["O", 0.6625, 0.8264, 0.8197], ["Zr", 0.6989, 0.2042, 0.9468], ["Ba", 0.3503, 0.1317, 0.7071], ["Ba", 0.9062, 0.2436, 0.8394], ["Ba", 0.4846, 0.9886, 0.9495], ["O", 0.6854, 0.02, 0.6531], ["Ba", 0.5321, 0.7839, 0.4487], ["O", 0.519, 0.5711, 0.88], ["Ba", 0.4711, 0.8315, 0.8487], ["O", 0.268, 0.5618, 0.9569], ["O", 0.0819, 0.3857, 0.49], ["Zr", 0.9867, 0.7774, 0.6038], ["O", 0.7966, 0.2349, 0.9014], ["O", 0.5737, 0.5346, 0.577], ["Ba", 0.1161, 0.6177, 0.6761], ["O", 0.7703, 0.0222, 0.4892], ["Ba", 0.8977, 0.4869, 0.4769], ["Zr", 0.3576, 0.5758, 0.8664], ["Ba", 0.5586, 0.5142, 0.5124], ["Ba", 0.2636, 0.2919, 0.5161], ["Ba", 0.9856, 0.7683, 0.4316], ["O", 0.9447, 0.6031, 0.7143], ["O", 0.5044, 0.0357, 0.5486], ["Ba", 0.3384, 0.4383, 0.6996], ["O", 0.7425, 0.4096, 0.5204], ["O", 0.8287, 0.7807, 0.5847], ["O", 0.5845, 0.1659, 0.9854], ["Ba", 0.3197, 0.6632, 0.6053], ["O", 0.9558, 0.6926, 0.4909], ["O", 0.3597, 0.2317, 0.65], ["O", 0.7736, 0.987, 0.7324], ["Ba", 0.4141, 0.7936, 0.7006], ["O", 0.1632, 0.7891, 0.6373], ["O", 0.2618, 0.5499, 0.5526], ["Ba", 0.2032, 0.3398, 0.9289], ["O", 0.4627, 0.5783, 0.6571], ["O", 0.9598, 0.8939, 0.6431], ["Zr", 0.1808, 0.2609, 0.6393], ["O", 0.7399, 0.1879, 0.4324], ["Ba", 0.8171, 0.825, 0.5196], ["O", 0.8343, 0.2034, 0.6885], ["Ba", 0.9046, 0.4147, 0.6754], ["O", 0.2797, 0.6349, 0.7228], ["O", 0.0222, 0.403, 0.9057], ["Ba", 0.9081, 0.8565, 0.8253], ["O", 0.1206, 0.083, 0.6345], ["Ba", 0.4942, 0.5068, 0.9458], ["Ba", 0.5571, 0.6495, 0.7714], ["Ba", 0.5079, 0.078, 0.6166], ["O", 0.5784, 0.1638, 0.9117], ["O", 0.6756, 0.1845, 0.8216], ["O", 0.6246, 0.6324, 0.9823], ["Ba", 0.644, 0.7056, 0.6079], ["Zr", 0.86, 0.3967, 0.9187], ["O", 0.0681, 0.839, 0.5623], ["Ba", 0.7378, 0.766, 0.9367], ["O", 0.6795, 0.3823, 0.9471], ["O", 0.9148, 0.9963, 0.422], ["O", 0.4777, 0.3133, 0.5015], ["O", 0.2816, 0.2608, 0.4393], ["Ba", 0.7443, 0.4117, 0.5873], ["O", 0.5552, 0.4646, 0.7239], ["Ba", 0.0307, 0.6299, 0.8895], ["Zr", 0.2633, 0.7402, 0.9472], ["Ba", 0.0022, 0.1562, 0.7307], ["O", 0.0517, 0.566, 0.4187], ["O", 0.2798, 0.7054, 0.8953], ["O", 0.572, 0.1446, 0.7241], ["Ba", 0.1636, 0.7115, 0.5149], ["O", 0.3814, 0.3499, 0.9822], ["Zr", 0.7489, 0.0143, 0.4395], ["Ba", 0.0881, 0.4467, 0.5779], ["O", 0.2185, 0.4382, 0.6401], ["Ba", 0.2252, 0.4828, 0.4444], ["O", 0.4436, 0.4806, 0.4298], ["O", 0.1218, 0.097, 0.4092], ["Ba", 0.2645, 0.9926, 0.4601], ["O", 0.8898, 0.8564, 0.9785], ["O", 0.0682, 0.9398, 0.7102], ["O", 0.7178, 0.5298, 0.7943], ["Ba", 0.987, 0.977, 0.9221], ["O", 0.372, 0.6346, 0.8185], ["O", 0.3844, 0.8947, 0.4065], ["Ba", 0.7215, 0.6262, 0.8532], ["O", 0.8904, 0.3872, 0.4106], ["O", 0.6214, 0.6278, 0.4088], ["O", 0.7273, 0.5095, 0.6516], ["Ba", 0.6396, 0.1941, 0.5246], ["Ba", 0.8978, 0.104, 0.6269], ["O", 0.2275, 0.2573, 0.5851], ["O", 0.0046, 0.6127, 0.6143], ["Ba", 0.1934, 0.0231, 0.564], ["Ba", 0.425, 0.3796, 0.6005], ["O", 0.1495, 0.1023, 0.5048], ["Zr", 0.1383, 0.9382, 0.6632], ["O", 0.8379, 0.5541, 0.9417], ["O", 0.5853, 0.782, 0.5146], ["O", 0.3219, 0.8745, 0.5184], ["Ba", 0.6051, 0.9909, 0.7777], ["O", 0.7456, 0.832, 0.4319], ["O", 0.7625, 0.0351, 0.9492], ["O", 0.0973, 0.1419, 0.9704], ["O", 0.094, 0.7368, 0.9589], ["O", 0.0071, 0.3018, 0.6266], ["Ba", 0.9326, 0.5314, 0.7775], ["Ba", 0.7149, 0.0268, 0.8745], ["Ba", 0.856, 0.808, 0.7], ["Zr", 0.4726, 0.8759, 0.5414], ["O", 0.8069, 0.4406, 0.8705], ["O", 0.4303, 0.8528, 0.7669], ["O", 0.4215, 0.7565, 0.9678], ["O", 0.9097, 0.3076, 0.7715], ["Ba", 0.692, 0.3249, 0.7661], ["Ba", 0.2274, 0.7332, 0.7784], ["O", 0.302, 0.4258, 0.8762], ["Ba", 0.0049, 0.1918, 0.465], ["O", 0.8786, 0.2896, 0.9681]]}, "definitions": "The barrier for holes is the channel's valence edge less the insulator's, and that for electrons is the insulator's conduction edge less the channel's. By our own rule, the glass's valence edge passes over one filled level for every 20 anions, which in oxides usually puts it 0.2 to 0.7 eV under the highest, and with nitrogen can put it further. Its conduction edge passes over up to as many empty levels that are spread over fewer than ten atoms.", "run_times": ["r²SCAN and HSE06 on the channel's crystal in our DFT code (8 atoms): 279 s on 16 vCPUs (AMD EPYC).", "melt, quench and vibrations of the glass with PET-MAD, 6 runs (88 atoms): 732 to 1,873 s each on 4 vCPUs (AMD EPYC, Intel Xeon).", "r²SCAN relaxation of the glass in our DFT code, 6 runs (88 atoms): 224 to 3,549 s each on 16 vCPUs (AMD EPYC, Intel Xeon).", "levels of the glass in our DFT code, once with HSE06 and twice with dielectric-dependent PBE0, 6 runs (88 atoms): 292 to 3,812 s each on 16 vCPUs (AMD EPYC, Intel Xeon).", "melt and quench of the insulator on the channel with PET-MAD, 10 runs (221 atoms): 909 to 2,658 s each on 16 vCPUs (AMD EPYC).", "r²SCAN relaxation of the stack in our DFT code, 10 runs (221 atoms): 402 to 1,176 s each on 16 vCPUs (Intel Xeon)."]}